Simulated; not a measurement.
{"material": "bilayer SnS₂", "family": "van der Waals bilayers", "design": {"layer": "SnS2"}, "joint": "bilayer SnS₂", "method": "Two layers in vacuum, at 0 K, with their atoms and lattice relaxed in r²SCAN+rVV10 (PAW, 500 eV, and 700 eV for the lattice). They are also pressed up to 1.2 Å closer and relaxed again, and the lower minimum is kept. Stiffnesses are those between the layers' centres of mass, with each plane of atoms free to move as a whole, and that for shear is the mean of two directions. The parted layers keep the joint's lattice. Where a crystal has two unlike gaps that alternate, only one is calculated. Band gaps are found on a k-mesh, where any spin–orbit shift is r²SCAN's, and any shift to HSE06 is interpolated from a mesh that may be coarser. Forces and energies have no spin–orbit coupling or dipole correction, and no other stacking, magnetic order or charge-density wave is sought.", "check_against_measurements": {"summary": "Against the shear modes of few-layer graphene, hBN and 18 stacks of chalcogenides, measured by Raman scattering or pump and probe, the mean shear stiffness was 38% off in a change between two of them, and it met the check's bar only without Bi₂Te₃ (Zhao et al., 2014), which had been set aside beforehand. It was too low in every case, and by 26 to 62% in the tellurides, among them MnBi₂Te₄ (Bartram et al., 2022), the only magnet or ternary, and one crystal's softer direction was threefold off (Froehlicher et al., 2017). Against breathing modes the normal stiffness was too low in 17 of 20 crystals, and most of its error is from Bi₂Te₃ and MnBi₂Te₄, whose measurements others contradict. The gap was 0.15 Å wider on average than 26 bulk crystals' (Crystallography Open Database), or 0.08 Å without the four whose outermost atoms are pnictogens. The work of separation missed its bar, and at 0.19 J/m² off in a change did no better than predicting none.", "properties": {"shear stiffness": {"bar": "met", "least_change_taken_as_resolved": "40%"}, "normal stiffness": {"bar": "missed, with an error in a change of 76% on all 20 crystals, against a bar of 28%, and 104% for predicting no change", "least_change_taken_as_resolved": "80%"}, "gap between the layers": {"bar": "missed, with an error in a change of 0.33 Å, against a bar of 0.15, and 0.64 for predicting no change", "least_change_taken_as_resolved": "0.35 Å"}}, "failed": {"work of separation": "an error in a change of 0.19 J/m², against a bar of 0.10 and 0.19 for predicting no change"}}, "start": "The layers began as they lie in a measured crystal (the Crystallography Open Database's entry 7038079; Dalton transactions, 2016). Their gap began at 2.98 Å. Once relaxed, they were pressed 1.2 Å closer and relaxed again, which led to the same energy, within 0.002 J/m².", "spins": "The calculation has no spin polarisation.", "k_mesh": [17, 17], "values": {"normal_stiffness_GPa_per_nm": 44.3, "breathing_mode_per_cm": 30.9, "breathing_mode_share_of_rigid_motion": 1.0, "shear_stiffness_GPa_per_nm": 15.6, "shear_modes_per_cm": [18.3, 18.3], "gap_between_outermost_nuclei_angstrom": 3.055, "nearest_atoms": "S–S", "nearest_distance_angstrom": 3.71, "work_of_separation_J_per_m2": 0.243, "rigid_pull_angstrom_and_J_per_m2": [[-0.3595, 0.0405], [-0.1795, 0.0086], [0.0005, 0.0], [0.1805, 0.0062], [0.3605, 0.0211], [0.5405, 0.0402], [0.7205, 0.0609], [0.9005, 0.0812], [1.0805, 0.1001]], "one_layer_as_it_lies_in_the_joint": {"method": "HSE06 plus r²SCAN's spin–orbit shift", "band_gap_eV": 2.49}, "bilayer": {"method": "HSE06 plus r²SCAN's spin–orbit shift", "band_gap_eV": 2.43}}, "structure_before_relaxing": {"lattice_angstrom": [[3.646, 0.0, 0.0], [-1.823, 3.1575, 0.0], [0.0, 0.0, 25.92]], "symbols": ["Sn", "S", "S", "Sn", "S", "S"], "positions_angstrom": [[0.0, 0.0, 10.014], [1.823, 1.053, 8.556], [0.0, 2.105, 11.471], [0.0, 0.0, 15.907], [1.823, 1.053, 14.449], [0.0, 2.105, 17.364]], "layer": [0, 0, 0, 1, 1, 1]}, "structure": {"lattice_angstrom": [[3.6576, 0.0, 0.0], [-1.8288, 3.1676, 0.0], [0.0, 0.0, 25.92]], "symbols": ["Sn", "S", "S", "Sn", "S", "S"], "positions_angstrom": [[0.0, 0.0, 9.967], [1.829, 1.056, 8.501], [0.0, 2.112, 11.432], [0.0, 0.0, 15.953], [1.829, 1.056, 14.487], [0.0, 2.112, 17.418]], "layer": [0, 0, 0, 1, 1, 1]}, "run_times": ["r²SCAN+rVV10 relaxation of the lattice in the DFT code (6 atoms): 69 s on 4 vCPUs (AMD EPYC).", "r²SCAN+rVV10 relaxation of the lattice in the DFT code (6 atoms): 251 s on 4 vCPUs (Intel Xeon).", "r²SCAN+rVV10 relaxation, 3 runs (3 to 6 atoms): 7 to 8 s each on 4 vCPUs (AMD EPYC).", "r²SCAN+rVV10 single points, 6 runs (6 atoms): 40 to 185 s each on 4 vCPUs (AMD EPYC).", "r²SCAN+rVV10 band edges, 4 runs (3 to 6 atoms): 3 to 6 s each on 16 vCPUs (AMD EPYC).", "r²SCAN spin–orbit band edges, 2 runs (3 to 6 atoms): 6 to 25 s each on 16 vCPUs (AMD EPYC, Intel Xeon).", "HSE06 band edges, 2 runs (3 to 6 atoms): 6 to 13 s each on 16 vCPUs (AMD EPYC)."]}